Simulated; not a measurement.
{"formula": "Cs3RbMn2Br8", "space_group": "P-3m1", "property": "magnetic ground state among collinear orders", "method": {"name": "r²SCAN+U+rVV10 (U = 1.7 eV on Mn)", "program": "dft", "known_error": "On oxides and halides with a U in our tests, it told rightly whether a magnet has a net moment or is an antiferromagnet in 158 of 184, missed measured ordered moments by 0.3 μB on average, and gave an order to 10 of 11 that really have none. Its competing phases and elements may have used any of our builds. Put on one zero, their energies agreed within 0.13 meV per atom in nine of ten, but about one magnetic run in fifty ended in another state."}, "notes": ["The moments are spins alone, and a site's is that within a sphere whose radius is about 0.4 of its atom's shortest bond.", "In our tests on five chlorides and bromides, the gap in r²SCAN with a U was up to 1.5 eV too narrow."], "caution": "Some of these results are doubtful; see the notes after them.", "values": {"magnetic_order": "antiferromagnetic", "kind_of_order_is_decided_in_this_method": false, "net_moment_μB_per_formula_unit": 0.0, "site_moments_μB": {"Mn": [4.37, -4.37]}, "list_of_orders": [{"order": "spins opposed in 2/3 of the Mn–Mn pairs at 5.93 Å and 2/3 at 7.98 Å", "energy_meV_per_magnetic_atom": -0.5}, {"order": "spins opposed in 2/3 of the Mn–Mn pairs at 5.93 Å and 1/3 at 7.98 Å", "energy_meV_per_magnetic_atom": -0.5}, {"order": "spins opposed in 1/3 of the Mn–Mn pairs at 5.93 Å and 1/3 at 7.98 Å", "energy_meV_per_magnetic_atom": -0.4}, {"order": "spins opposed in 1/3 of the Mn–Mn pairs at 5.93 Å and 2/3 at 7.98 Å", "energy_meV_per_magnetic_atom": -0.4}, {"order": "the ground state's order (spins opposed in all of the Mn–Mn pairs at 5.93 Å and all at 7.98 Å)", "energy_meV_per_magnetic_atom": -0.3}, {"order": "parallel spins", "energy_meV_per_magnetic_atom": 0}]}, "structure": {"cell": {"a": 7.974, "c": 10.251}, "sites": [["Cs", "1a", 0, 0, 0], ["Cs", "2d", "1/3", "2/3", 0.3901], ["Rb", "1b", 0, 0, 0.5], ["Mn", "2d", "1/3", "2/3", 0.8178], ["Br", "2d", "1/3", "2/3", 0.056], ["Br", "6i", 0.1708, 0.8292, 0.7079]], "relaxed_in": "r²SCAN+U+rVV10 (U = 1.7 eV on Mn)", "starting_structure": "a calculated one from the Alexandria database"}, "ground_state": {"method": "r²SCAN+U+rVV10", "program": "dft", "energy_above_hull_meV_per_atom": 84}, "notes_on_the_results": {"notes": ["By their coarse meshes of k-points, the list's energies can be several meV off.", "The lowest orders that were compared lie within 1 meV per magnetic atom of each other, so in this method the crystal would order only below about 10 K, if at all, unless other pairs of spins couple more strongly.", "The magnetic order is undecided, since the lowest states are too close to rank with confidence. One of them has a net moment of 10.0 μB per formula unit, and the values are for another. Spins are opposed in all of the Mn–Mn pairs at 5.93 Å and in 1/3 at 7.98 Å. The spins form alternating (001) layers, 3.7 to 6.5 Å apart.", "This is the lowest state found from eight collinear starts. The list's distances and energies, per Mn, are from rougher runs with fewer k-points, on the structure relaxed from parallel spins. With the full k-points, and relaxed only where that promised a gain, this state lies 0.3 meV per Mn below parallel spins. Relaxing this order promised next to no gain, so its structure is the one to which the parallel start relaxed. The order that is lowest in the list has no final run to set against this one, so the pattern of the opposed spins is in doubt. The gap depends on the order: in r²SCAN+U+rVV10 and on the same k-points, another state, with a net moment of 10.0 μB per formula unit, has a gap that is 0.11 eV narrower. The list leaves out further states, from −0.2 up."]}}